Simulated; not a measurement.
{"formula": "Sr2Mg6Sn3", "space_group": "P-62m", "property": "plasma frequency and Fermi velocity", "method": {"name": "r²SCAN", "program": "The DFT code and BoltzTraP2 26.3.1", "known_error": "In our tests on 28 metals, its plasma frequencies missed the measured ones by 13% in the median and were mostly too high, most of all in the magnets Fe and FeSn, at 1.7 and 2.6 times the measured."}, "notes": ["BoltzTraP2 interpolated the bands from 80 irreducible k-points. The sums over the Fermi surface are at 300 K, without spin–orbit coupling. The plasma frequency is Drude's, unscreened. All electrons are taken to have one mean free path λ, which isn't calculated. Correlations that make electrons heavier are left out."], "values": {"plasma_frequency_eV": 2.38, "rms_fermi_velocity_1e5_m_per_s": 4.69, "resistivity_times_mean_free_path_1e-16_ohm_m2": 43.1, "lowest_plasma_frequency_eV": 1.74, "highest_plasma_frequency_eV": 3.3, "resistivity_times_mean_free_path_along_best_axis_1e-16_ohm_m2": 23.8, "resistivity_times_mean_free_path_along_worst_axis_1e-16_ohm_m2": 72.5}, "structure": {"cell": {"a": 8.683, "c": 4.75}, "sites": [["Sr", "2c", "1/3", "2/3", 0], ["Mg", "3f", 0.1978, 0, 0], ["Mg", "3g", 0.7121, 0, 0.5], ["Sn", "3g", 0.3777, 0, 0.5]], "relaxed_in": "r²SCAN", "starting_structure": "a calculated one from the Alexandria database"}, "ground_state": {"method": "r²SCAN", "program": "dft", "energy_above_hull_meV_per_atom": 51, "magnetic_order": "none"}, "notes_on_the_results": {"notes": ["The plasma frequency is 1.74 eV in the ab plane and 3.30 along c, with a root mean square of 2.38. On their own k-mesh, these sums have 0.28 states per eV and atom at the Fermi level.", "The resistivity times λ is 72.5 × 10⁻¹⁶ Ω m² in the ab plane and 23.8 along c, with a harmonic mean of 43.1."]}, "run_times": {"this_property": ["r²SCAN single point with band energies (11 atoms, 200 k-points, bands at 36 k-points): 37 s on 4 vCPUs (Intel Xeon).", "r²SCAN single point with band energies, 2 runs (11 atoms, 200 k-points): 12 s (bands at 80 k-points) and 16 s (bands at 320 k-points) on 16 vCPUs (AMD EPYC).", "BoltzTraP2, band interpolation and Boltzmann transport, 2 runs (11 atoms, 4 bands): 4 s (36 irreducible k-points) and 4 s (80 irreducible k-points) on 4 vCPUs (AMD EPYC).", "Together these used 10 vCPU-minutes."]}}